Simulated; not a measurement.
{"formula": "HoMnO3", "space_group": "P6_3cm", "property": "relaxed structure and ground state", "method": {"name": "r²SCANh", "program": "our DFT code", "in_general": "The crystal is relaxed with density functional theory in our DFT code, a plane-wave PAW code, using r²SCANh, a hybrid of r²SCAN with a tenth of exact exchange, with spin. DFT starts from a learned potential's guess (PET-MAD or PET-OMat) where that lies near the starting structure, and from the starting structure too where the guess goes far. A few collinear magnetic orders are tried wherever a moment survives, and the relaxation keeps the starting symmetry unless such an order lowers it. All this is at 0 K, for perfectly ordered crystals, without zero-point energy, spin–orbit coupling, a Hubbard U or long-range dispersion forces. Here r²SCAN relaxes each crystal first and searches its magnetic orders. r²SCANh then relaxes it again on a coarser k-mesh, and its energy is corrected to the usual mesh by the change that r²SCAN shows between the two. That leaves an error of about 2 meV per atom in an insulator, and up to 20 in a metal. Where both functionals give a crystal no moments and a gap of over 0.15 eV, and r²SCAN shows that the coarser mesh displaces its structure, that is corrected in the same way.", "caveats": ["Holding 4f in the core can leave false steps in formation energy against La and Lu, which keep it in the valence. We haven't measured them in r²SCANh. A frozen 4f shell overstates the lanthanides' contraction. In our r²SCAN tests against measured cells, insulators' volumes were typically 2% too large with Pr or Nd and 1 to 2% too small with Dy to Tm, against 0.5% too large with Y, La or Lu.", "Our PAW files hold the 4f electrons of Ho in the core, as those of a trivalent ion, so its 4f moments and levels are left out unless a method treats that shell by name."]}, "notes": ["Ho is calculated as trivalent, with its 4f electrons held in the core, so their moment and levels are left out. Its PAW file is pslibrary's, regenerated by Quantum ESPRESSO 7.5's atomic code with an added f projector that was set by agreement with VASP.", "Holding 4f in the core can leave false steps in formation energy against La and Lu, which keep it in the valence. We haven't measured them in r²SCANh. A frozen 4f shell overstates the lanthanides' contraction. In our r²SCAN tests against measured cells, insulators' volumes were typically 2% too large with Pr or Nd and 1 to 2% too small with Dy to Tm, against 0.5% too large with Y, La or Lu."], "structure": {"cell": {"a": 6.077, "c": 11.377}, "sites": [["Ho", "2a", 0, 0, 0], ["Ho", "4b", "1/3", "2/3", 0.0458], ["Mn", "6c", 0.3337, 0, 0.2762], ["O", "2a", 0, 0, 0.2999], ["O", "4b", "1/3", "2/3", 0.2562], ["O", "6c", 0.3054, 0, 0.113], ["O", "6c", 0.3606, 0, 0.4391]], "relaxed_in": "r²SCANh", "starting_structure": "a measured one from the Crystallography Open Database", "before_relaxation": {"space_group": "P6_3cm", "cell": {"a": 6.141, "c": 11.412}, "sites": [["Ho", "2a", 0, 0, 0], ["Ho", "4b", "1/3", "2/3", 0.0425], ["Mn", "6c", 0.3224, 0, 0.2731], ["O", "2a", 0, 0, 0.2968], ["O", "4b", "1/3", "2/3", 0.2561], ["O", "6c", 0.3054, 0, 0.1131], ["O", "6c", 0.3567, 0, 0.4405]]}}, "values": {"volume_Å3_per_atom": 12.13, "density_g_per_cm3": 7.34, "formation_energy_eV_per_atom": -3.091, "band_gap_eV": 2.1, "least_direct_gap_eV": 2.1, "magnetic_order_without_4f_moments": "ferrimagnetic", "net_spin_moment_without_4f_moments_μB_per_formula_unit": 1.33, "largest_atomic_spin_moment_without_4f_moments_μB": 3.22}, "measured": ["Measured at an unlisted temperature: a = 6.141 Å and c = 11.412 Å (Muñoz et al., Chemistry of Materials 13, 1497, 2001; COD 4002323). The relaxed volume is 2.4% smaller. In the measured cell, the relaxed fractional coordinates put every atom within 0.08 Å of its measured place."], "notes_on_the_results": {"notes": ["Relaxed HoMnO₃: space group P6_3cm, 30 atoms in the primitive cell, 12.13 Å³ per atom, 7.34 g/cm³", "Neighbours: Ho1 and Ho2 have 7 O at 2.25 to 2.39 Å. Mn has 5 O (2 at 1.86, 2 at 2.04 and 1 at 2.05 Å) [MnO₅ trigonal bipyramid]. O1 and O2 have 3 Mn at 2.04 to 2.05 Å and 1 Ho at 2.28 to 2.39 Å. O3 and O4 have 1 Mn at 1.86 Å and 3 Ho at 2.25 to 2.30 Å. The shortest Ho–Mn distance is 3.26 Å, Mn–Mn 3.51 Å and Ho–Ho 3.51 Å.", "Formation energy: −3.091 eV per atom, from hcp Ho (space group P6_3/mmc, with weak ferromagnetic 5d moments in r²SCANh), antiferromagnetic δ-Mn (space group Im-3m, not its usual form) and O₂ molecules.", "Magnetism: undecided, since the lowest states are too close to rank with confidence. One has opposed spins and no net moment, and the results here are for another, which is ferrimagnetic, with a net moment of 1.33 μB per formula unit (μ₀M = 0.256 T). That doubt is from r²SCAN's search. Spins are opposed in 2/3 of the Mn–Mn pairs at 3.51 Å. The moments within atomic spheres, whose radii are about 0.4 of each atom's shortest bond and so grow with it, are Mn 3.22 and −3.18 μB. Ho's 4f moment is left out, since its 4f electrons are held in the core. r²SCAN searched the magnetic orders from 13 collinear starts, and its best with opposed spins was then relaxed in r²SCANh, as were parallel spins. In r²SCANh it lies 50 meV per Mn below them. On r²SCANh's own k-mesh, which can miss the band edges, the parallel state's gap is 0.64 eV, against this one's 2.10. In r²SCAN itself, the best order with opposed spins lies 46 meV per Mn below parallel spins. The parallel state has little or no gap there.", "r²SCAN had relaxed the crystal to 12.18 Å³ per atom.", "Band gap (r²SCANh): 2.10 eV, direct, at Γ. Both edges belong to the majority spin. On this structure r²SCAN's gap is 1.02 eV, and direct."], "on_the_method": {"caveats": ["Its ground state is ferrimagnetic by opposed spins, unequal in size or number, on sites that are all alike in the starting structure."]}}, "run_times": {"this_calculation": ["The learned potential PET-OMat, first guess at the structure, which DFT may not use (30 atoms): 8 s on 4 vCPUs (AMD EPYC).", "Our DFT code, r²SCAN single point, 3 runs (30 atoms, spin-polarised): from 19 s (18 k-points) to 39 s (32 k-points) on 4 vCPUs, summing to 84 s.", "Our DFT code, r²SCAN single point, 23 runs (spin-polarised): from 9 s (30 atoms, 75 k-points, light settings) to 3.5 min (60 atoms, 72 k-points) on 16 vCPUs, summing to 22 min.", "Our DFT code, r²SCAN relaxation, 4 runs (spin-polarised): from 51 s (30 atoms, 144 k-points, 5 steps) to 1.8 min (60 atoms, 45 k-points, 6 steps) on 16 vCPUs, summing to 4.9 min.", "Our DFT code, r²SCANh single point, 5 runs (30 atoms, spin-polarised): from 2.8 min to 7.1 min (both of those: 18 k-points) on 16 vCPUs, summing to 19 min.", "Our DFT code, PBEsol+U single point, 4 runs (30 atoms, spin-polarised): from 24 s to 27 s (both of those: 12 k-points) on 4 vCPUs (AMD EPYC), summing to 1.7 min.", "Our DFT code, PBEsol+U search for the lowest filling of the orbitals, 2 runs (30 atoms, spin-polarised, light settings): 19 s (12 k-points) and 37 s (18 k-points) on 4 vCPUs (AMD EPYC).", "Our DFT code, r²SCANh relaxation, 2 runs (30 atoms, 18 k-points, spin-polarised): 7.7 min (4 steps) and 9.3 min (5 steps) on 16 vCPUs (AMD EPYC).", "Our DFT code, r²SCAN single point with band energies, 2 runs (30 atoms, 108 k-points, spin-polarised): 41 s (bands at 5 k-points) and 44 s (bands at 51 k-points) on 16 vCPUs.", "Together these used 17 vCPU-hours."]}}